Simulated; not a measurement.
{"series": "Cr adatoms on metals' bcc (211) faces", "what_changes": "the substrate's metal", "about": "These values are gathered from the members' own records, and the series may have further members that aren't given here. A pair of members is compared in the methods that have both. The methods disagree on it if two put it in opposite orders, each by more than any stated margin, and it's otherwise too close to tell if one is within that margin. Signs are counted likewise. A percentage is null where the mean size is within the margin. Agreement between methods doesn't show that they're right.", "quantities": [{"quantity": "barrier for hopping, in the easiest direction, in eV", "methods_and_checks": ["Plane-wave PAW in the DFT code. Sites and paths were searched on a learned potential that was corrected to each member's first method, and were converged in every semilocal one, while any hybrid's values are single points. A barrier for hopping is the highest saddle on the lowest route that was found from the adatom's lowest site to a copy of it, less that site's energy. On flat faces, mostly of metals, r²SCAN+rVV10's barriers have a median error of 26% against 87 measurements, which misses our mark of 20%."], "members": [{"member": "Mo(211)", "note": "Its own record lists a doubt.", "r²SCAN+rVV10": 0.281, "PBEsol": 0.379, "RPBE": 0.299}, {"member": "W(211)", "note": "Its own record lists a doubt.", "PBEsol": 0.481, "r²SCAN+rVV10": 0.328, "RPBE": 0.375}], "agreement": {"margin": 0.02, "all methods": {"on_each_member's_sign": {"agree": 2, "disagree": 0}, "on_each_pair's_order": {"agree": 1, "disagree": 0}}, "PBEsol against r²SCAN+rVV10": {"on_each_member's_sign": {"agree": 2, "disagree": 0}, "on_each_pair's_order": {"agree": 1, "disagree": 0}, "mean_difference": 0.125, "mean_absolute_difference_as_percent_of_the_mean_size": 41.2, "mean_absolute_difference_in_changes_between_members_as_percent_of_their_mean_size": 117.0}, "RPBE against r²SCAN+rVV10": {"on_each_member's_sign": {"agree": 2, "disagree": 0}, "on_each_pair's_order": {"agree": 1, "disagree": 0}, "mean_difference": 0.0325, "mean_absolute_difference_as_percent_of_the_mean_size": 10.7, "mean_absolute_difference_in_changes_between_members_as_percent_of_their_mean_size": 61.7}}}, {"quantity": "barrier for hopping, in any other direction, in eV", "methods_and_checks": ["Plane-wave PAW in the DFT code. Sites and paths were searched on a learned potential that was corrected to each member's first method, and were converged in every semilocal one, while any hybrid's values are single points. A barrier for hopping is the highest saddle on the lowest route that was found from the adatom's lowest site to a copy of it, less that site's energy. On flat faces, mostly of metals, r²SCAN+rVV10's barriers have a median error of 26% against 87 measurements, which misses our mark of 20%."], "members": [{"member": "Mo(211)", "note": "Its own record lists a doubt.", "PBEsol": 1.618, "RPBE": 1.281}, {"member": "W(211)", "note": "Its own record lists a doubt.", "PBEsol": 1.649, "r²SCAN+rVV10": 1.321, "RPBE": 1.273}], "agreement": {"margin": 0.02, "all methods": {"on_each_member's_sign": {"agree": 2, "disagree": 0}, "on_each_pair's_order": {"agree": 0, "disagree": 0, "too_close_to_tell": 1}}, "RPBE against PBEsol": {"on_each_member's_sign": {"agree": 2, "disagree": 0}, "on_each_pair's_order": {"agree": 0, "disagree": 0, "too_close_to_tell": 1}, "mean_difference": -0.357, "mean_absolute_difference_as_percent_of_the_mean_size": 21.8, "mean_absolute_difference_in_changes_between_members_as_percent_of_their_mean_size": 125.8}}}, {"quantity": "barrier for exchange with a surface atom, in eV", "methods_and_checks": ["Plane-wave PAW in the DFT code. Sites and paths were searched on a learned potential that was corrected to each member's first method, and were converged in every semilocal one, while any hybrid's values are single points. In an exchange the adatom takes a surface atom's place, and that atom becomes the adatom. On flat faces, mostly of metals, r²SCAN+rVV10's barriers have a median error of 26% against 87 measurements, which misses our mark of 20%."], "members": [{"member": "Mo(211)", "note": "Its own record lists a doubt.", "PBEsol": 1.176, "RPBE": 1.364}, {"member": "W(211)", "note": "Its own record lists a doubt.", "PBEsol": 1.806, "r²SCAN+rVV10": 2.344, "RPBE": 1.961}], "agreement": {"margin": 0.02, "all methods": {"on_each_member's_sign": {"agree": 2, "disagree": 0}, "on_each_pair's_order": {"agree": 1, "disagree": 0}}, "RPBE against PBEsol": {"on_each_member's_sign": {"agree": 2, "disagree": 0}, "on_each_pair's_order": {"agree": 1, "disagree": 0}, "mean_difference": 0.172, "mean_absolute_difference_as_percent_of_the_mean_size": 11.5, "mean_absolute_difference_in_changes_between_members_as_percent_of_their_mean_size": 5.2}}}, {"quantity": "adsorption energy, in eV", "methods_and_checks": ["Plane-wave PAW in the DFT code. Sites and paths were searched on a learned potential that was corrected to each member's first method, and were converged in every semilocal one, while any hybrid's values are single points. An adsorption energy is from the clean slab and the free atom, and is negative where the atom binds. Against 26 measured adsorption energies of metal atoms, nearly all on metals, r²SCAN+rVV10's median error is 26% (0.53 eV; always guessing the measured median gives 15%), and it binds too strongly in 21. That misses our mark of 10%."], "members": [{"member": "Mo(211)", "note": "Its own record lists a doubt.", "r²SCAN+rVV10": -3.391, "PBEsol": -3.831, "RPBE": -2.988}, {"member": "W(211)", "note": "Its own record lists a doubt.", "PBEsol": -4.126, "r²SCAN+rVV10": -3.66, "RPBE": -3.258}], "agreement": {"margin": 0.02, "all methods": {"on_each_member's_sign": {"agree": 2, "disagree": 0}, "on_each_pair's_order": {"agree": 1, "disagree": 0}}, "PBEsol against r²SCAN+rVV10": {"on_each_member's_sign": {"agree": 2, "disagree": 0}, "on_each_pair's_order": {"agree": 1, "disagree": 0}, "mean_difference": -0.453, "mean_absolute_difference_as_percent_of_the_mean_size": 12.8, "mean_absolute_difference_in_changes_between_members_as_percent_of_their_mean_size": 9.7}, "RPBE against r²SCAN+rVV10": {"on_each_member's_sign": {"agree": 2, "disagree": 0}, "on_each_pair's_order": {"agree": 1, "disagree": 0}, "mean_difference": 0.403, "mean_absolute_difference_as_percent_of_the_mean_size": 11.4, "mean_absolute_difference_in_changes_between_members_as_percent_of_their_mean_size": 0.4}}}]}